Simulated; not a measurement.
{"formula": "BaCo(PO4)2", "space_group": "R-3", "property": "Bader charges", "method": {"name": "r²SCAN+U (U = 2.3 eV on Co), with Bader's analysis of the density", "program": "our DFT code", "known_error": "In our tests on over 100 crystals, our DFT code's and VASP's mean charges of an element differed by 0.01 e in the median, and by about 0.3 e at most, in perchlorates, where our DFT code's match a calculation with all the electrons."}, "notes": ["Sites are numbered by element in the order of the structure's list, and are given only where an element's atoms differ by 0.05 e or more.", "A Bader charge is not an oxidation state: in a salt it's usually smaller, and in an alloy it also counts how the atoms share the space.", "Our own script averages the atoms' charges, and gives any maximum of the density on a bond between two like atoms of a non-metal or metalloid to those atoms.", "The remaining notes are on the crystal's structure and ground state.", "In our tests on oxides, the gap in r²SCAN with a U missed measured ones by 0.5 eV on average, and was about as often too wide as too narrow.", "r²SCAN+U can choose the wrong magnetic order, or give one to a crystal that really has none."], "values": {"mean_charges_e": {"Ba": 1.71, "Co": 1.82, "P": 3.86, "O": -1.41}, "charges_of_unlike_sites_e": {"O1": -1.53, "O2": -1.37}, "mean_basin_volumes_Å3": {"Ba": 24.1, "Co": 6.6, "P": 2.8, "O": 13.6}}, "structure": {"cell": {"a": 4.715, "c": 22.67}, "sites": [["Ba", "3a", 0, 0, 0], ["Co", "3b", 0, 0, 0.5], ["P", "6c", 0, 0, 0.2346], ["O", "6c", 0, 0, 0.3018], ["O", "18f", 0.0042, 0.3696, 0.8817]], "relaxed_in": "r²SCAN+U (U = 2.3 eV on Co)", "starting_structure": "a calculated one from the Alexandria database"}, "ground_state": {"method": "r²SCAN+U", "program": "our DFT code", "energy_above_hull_meV_per_atom": 91, "magnetic_order": "antiferromagnetic"}, "run_times": {"this_property": ["Our DFT code, r²SCAN+U single point with Bader charges (24 atoms, 128 k-points, spin-polarised): 73 s on 16 vCPUs (AMD EPYC)."]}}